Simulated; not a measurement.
{"formula": "TiNbMnFe", "space_group": "F-43m", "property": "optical response and colour of a metal", "method": {"name": "r²SCAN", "program": "dft", "known_error": "In our tests on 21 metals, its reflectance near 633 nm missed the measured one by 4 percentage points in the median, but by 19 to 28 in copper, TiN and AuAl₂, and in an earlier test by 38 in VN."}, "notes": ["The spectrum is that of independent particles, without local fields or spin–orbit coupling. The free electrons' damping isn't calculated, but taken as 0.1 eV. The transitions between bands are smeared by 0.1 eV, and their lifetimes, which would smooth peaks and dips, are left out.", "A reflectance is a flat surface's at normal incidence, and the colour is that of its mirror reflection in daylight. They and ε are means over polarisations. The film is free-standing and has that mean ε, and the sunlight is AM1.5G. The sphere is far smaller than the wavelength, and a value for a range is a mean over photon energy.", "The lowest plasmon is taken as the first energy at which ε₁ rises through zero with an ε₂ under 2, or under 5 if that zero is sharp. The strongest peak of energy loss can lie far higher. Over 8 eV ε₁ often grazes zero, so the plasmon can be many eV wide, and another zero could have counted. Its energy hasn't been tested against measurement.", "The remaining notes are on the crystal's structure and ground state.", "r²SCAN puts the magnetic metals Cr, Fe and Co too low in energy beside many of their compounds, so one that has been made can seem unstable, most of all where that element is among its competing phases."], "structure": {"cell": {"a": 5.996}, "sites": [["Ti", "4a", 0, 0, 0], ["Nb", "4b", 0.5, 0.5, 0.5], ["Mn", "4c", 0.25, 0.25, 0.25], ["Fe", "4d", 0.75, 0.75, 0.75]], "relaxed_in": "r²SCAN", "starting_structure": "a calculated one from the Alexandria database"}, "values": {"unscreened_plasma_energy_of_free_electrons_eV": 3.7, "lowest_plasmon_eV": 10.5, "interband_onset_eV": null, "reflectance_percent": {"450 nm": 63, "550 nm": 62, "633 nm": 59, "650 nm": 59}, "permittivity_at_633_nm": {"ε1": 20, "ε2": 38}, "interband_ε2": {"0.5 eV": 28, "0.75 eV": 19, "1 eV": 18, "1.25 eV": 22, "1.5 eV": 29, "2 eV": 38, "3 eV": 27, "5 eV": 16}, "colour_CIELAB": {"L*": 83, "a*": -3, "b*": -1, "C*": 3}, "sunlight_absorbed_by_an_opaque_piece_percent": 42, "daylight_through_a_10_nm_film_percent": 9, "absorption_of_a_small_sphere_in_water_um2_per_um3": {"400 to 700 nm": 6.8, "700 to 1350 nm": 2.5}, "mean_interband_ε2_from_800_to_2500_nm": 22}, "ground_state": {"method": "r²SCAN", "program": "dft", "energy_above_hull_meV_per_atom": 54, "magnetic_order": "none"}, "notes_on_the_results": {"notes": ["The mean ε₁ first rises through zero at 0.72 eV, but with an ε₂ of 23 that is too damped to count as a plasmon. The lowest zero that is sharp, or has little loss, is the plasmon at 10.50 eV.", "Up to 8 eV, the mean ε₂ of the transitions between bands has local peaks of 47 at 2.3 eV and 23 at 4.4 eV. It is already over 1 at 0.3 eV, the lowest energy that is looked at, so no onset is given. A clear window, in which it stays under 1 just above the plasmon, is looked for only where the plasmon lies under 5 eV.", "Between 0.5 and 5 eV, a small sphere of it in water absorbs with its most prominent peak at 4.04 eV, where its cross-section for each volume is 24 μm² per μm³ and ε is −2.7 + 18i. The sphere's plasmon needs ε₁ near −3.5 and a small ε₂."]}, "run_times": {"this_property": ["r²SCAN single point with independent-particle optics (4 atoms, 10×10×10 k-mesh, 67 bands, k·p interpolation between the k-points): 24 s on 4 vCPUs (AMD EPYC)."]}}